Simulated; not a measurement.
{"formula": "Sr3Si5", "space_group": "Fdd2", "property": "band gap", "method": {"name": "HSE06, without phonons or spin–orbit coupling", "program": "dft", "known_error": "In our tests HSE06 closed several narrow gaps, of up to 0.3 eV, and an optical one of 0.75 eV. A zero can also be false where the real crystal has a lower symmetry."}, "caution": "The crystal's structure or ground state is in some doubt; see the notes after the results.", "values": {"band_gap_eV": 0.0}, "structure": {"cell": {"a": 6.149, "b": 18.677, "c": 14.27}, "sites": [["Sr", "8a", 0, 0, 0], ["Sr", "16b", 0.0311, 0.1699, 0.5061], ["Si", "8a", 0, 0, 0.5818], ["Si", "16b", 0.0307, 0.1585, 0.0829], ["Si", "16b", 0.0301, 0.1696, 0.9177]], "relaxed_in": "r²SCAN", "starting_structure": "a calculated one from the Alexandria database"}, "ground_state": {"method": "r²SCAN", "program": "dft", "energy_above_hull_meV_per_atom": 29, "band_gap_eV": 0.0, "magnetic_order": "none"}, "notes_on_the_results": {"notes": ["The valence and conduction bands overlap, by at least 0.11 eV.", "The remaining notes are on the crystal's structure and ground state.", "Another structure of this formula, one built by analogy with a form of Yb₃Si₅, in space group P-62m, lies 17 meV per atom below the crystal.", "The ground state's bands, in r²SCAN, touch or overlap only slightly, and that functional can close a real gap."]}, "run_times": {"this_property": ["HSE06 single point with band energies (16 atoms, 45 k-points, bands at 8 k-points): 34 s on 16 vCPUs (AMD EPYC)."]}}